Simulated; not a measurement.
{"property": "adsorption energy", "adsorbate": "Sn(dmamp)2", "adsorbate_name": "bis(1-dimethylamino-2-methyl-2-propoxo)tin", "adsorbate_formula": "C12H28N2O2Sn", "surface": "α-cristobalite SiO₂(101) with 4.9 single silanols per nm²", "series": ["Adsorption of compounds of Sn on α-cristobalite SiO₂(101) with 4.9 single silanols per nm², changing the ligands", "Adsorption of Sn(dmamp)2 on the metals, nitrides and oxides that meet in selective deposition, changing the surface"], "definition": "The energy of the slab with one adsorbate, less those of the relaxed clean slab and the free adsorbate, so that a negative one means binding. It has no zero-point, thermal or spin–orbit term.", "method": "Plane-wave PAW DFT, with a dipole correction and Gaussian smearing of 0.01 eV, extrapolated to none. r²SCAN+rVV10 relaxed the slabs at a cutoff of 570 eV with the Γ point. rev-vdW-DF2, RPBE-D3, HSE06-D3 and ωB97M-V are self-consistent single points on those structures, at 510 eV (570 for ωB97M-V). D3 is the dftd3 library's, with zero damping for RPBE and Becke–Johnson damping for HSE06. The free adsorbate is in a box, at Γ, relaxed from a conformer that the learned potential OrbMol chose. The DFT code's cutoffs are the middle of a smooth edge, and its single points have its search for lower electronic states. The slab's runs have no spin, and that with the adsorbate was tested for a magnetic state.", "slab": "The slab was cut from the bulk crystal, with two sheets of tetrahedra. Its lowest layers are held at the bulk's places, and their cut bonds are capped with H. Its top was annealed with the learned potential PET-MAD-S 1.6, and r²SCAN+rVV10 then chose among several forms. Its cell has 64 O, 32 Si and 16 H, and one adsorbate on one side, which is 0.61 per nm².", "search": "The learned potential PET-MAD with D3 and another learned potential proposed poses from 240 starts and 48 further moves. DFT took a few steps in 10 trials, and went on to relax 4. The search was for the whole molecule, and didn't look for its reactions, whose products may lie much lower. Starts were put in contact, so a barrier may lie between the gas and a structure here.", "known_errors": "Against 14 measured energies of small molecules on hydroxylated silica, r²SCAN+rVV10 failed our check. It missed them by 0.51 eV on average (95% of their mean), mostly binding too strongly, and changes between like cases by 0.30 eV (326%). The other methods' errors in the energies were 83% in rev-vdW-DF2, 78% in RPBE-D3, 101% in HSE06-D3 and 93% in ωB97M-V. All but one of those cases set a powder against the best site of a small patch of glass, which has deep hollows and strained Si. They leave out additions across a Si–O bond, by a rule made after the first results. On quartz, the one crystal, r²SCAN+rVV10's error was 5%. None of those adsorbates had Sn. In 76 adsorptions of molecules on silicon and, less often, its oxide and nitride, mostly weak ones, the mean differences from our values corrected to CCSD(T) were 8% (0.05 eV) for r²SCAN+rVV10, 10% for rev-vdW-DF2, 12% for ωB97M-V, 15% for RPBE-D3 and 17% for HSE06-D3. In 70 random cases, two searches that were at least as thorough as this one differed by over 0.05 eV in five (by up to 1.2 eV, or about 50%), and in a sixth only one of them found a minimum with the molecule whole. So a lower structure is missed in a few per cent or more. In 25 cases, 1.3 to 2 times the area moved the energy by 0.02 eV on average (1%), and 0.19 at most. In 27 cases on nine crystalline faces, a slab half as thick again moved it by 0.01 eV on average (1%) and 0.08 at most, but on rutile TiO₂(110) the thickness moved it by up to 0.3 eV (12%).", "doubts": ["Some of these results are doubtful; see the notes after them."], "adsorption_energy_eV": {"r²SCAN+rVV10": -1.44, "rev-vdW-DF2": -1.35, "RPBE-D3": -1.38, "HSE06-D3": -1.57, "ωB97M-V": -1.45}, "agreement": "The 5 functionals agree on the sign. They span 0.22 eV, or 15% of r²SCAN+rVV10's value.", "in_r²SCAN+rVV10": {"geometry": {"about": "A bond here is a distance within 0.4 Å of the sum of two covalent radii, or 0.3 Å with H.", "binding": "No atom of it is within bonding distance of the surface. It accepts 2 hydrogen bonds. Within the adsorbate 1 Sn–N bond opened.", "hydrogen_bonds_ang": [{"surface O–H···O": 1.5}, {"surface O–H···N": 1.66}], "height_of_its_lowest_C_over_the_outermost_O_ang": 1.07, "its_most_changed_bonds_free_and_adsorbed_ang": {"Sn–N": [[2.541, 4.51], [2.519, 2.399]], "Sn–O": [[2.054, 2.078], [2.064, 2.043]], "C–O": [[1.403, 1.424], [1.401, 1.415]]}, "largest_move_in_the_slab_but_for_H_ang": {"O": 0.4}, "shortest_distance_to_its_periodic_images_ang": 3.32}, "parts_of_the_energy_eV": {"straining_the_slab": 0.48, "straining_the_adsorbate": 0.6, "between_its_periodic_images_without_the_slab": -0.03, "joining_the_two_in_those_shapes": -2.49}, "rVV10's_term_within_the_whole_eV": -0.66, "bader_charges_e": {"net_on_the_adsorbate's_atoms": 0.2, "at_its_closest_bonds_before_and_after": {"adsorbate O (which had bonds to 1 C and 1 Sn)": [-1.22, -1.22], "surface H (which had bonds to 1 O)": [0.62, 0.67], "adsorbate N (which had bonds to 3 C and 1 Sn)": [-1.08, -1.05]}}, "dipole_of_the_free_adsorbate_debye": 0.59, "shift_of_the_vacuum_level_on_adsorption_eV": -1.0, "other_relaxed_structures": [{"binding": "No atom of it is within bonding distance of the surface. It accepts 1 hydrogen bond.", "energy_from_the_same_zero_eV": -1.44}], "structure": {"about": "In Å, from the slab's nearest atom, with z along the outward normal.", "cell_ang": [[12.857, 0.0, 0.0], [-2.052, 12.692, 0.0], [0.0, 0.0, 32.0]], "adsorbate": ["Sn 2.73 1.27 0.64", "O 1.17 -0.07 0.94", "C 1.13 -0.85 2.13", "C 0.32 -2.11 1.86", "C 0.48 -0.05 3.25", "C 2.57 -1.29 2.42", "N 3.57 -0.20 2.34", "C 3.78 0.47 3.63", "C 4.86 -0.73 1.84", "H 0.76 -2.68 1.03", "H 0.28 -2.75 2.74", "H -0.70 -1.84 1.59", "H -0.58 0.10 3.01", "H 0.93 0.94 3.35", "H 0.54 -0.58 4.21", "H 2.65 -1.79 3.39", "H 2.84 -2.01 1.64", "H 4.52 1.27 3.50", "H 4.16 -0.24 4.37", "H 2.86 0.91 3.98", "H 4.72 -1.18 0.86", "H 5.26 -1.48 2.53", "H 5.58 0.09 1.75", "O 1.94 2.55 2.03", "C 2.15 3.94 2.19", "C 3.05 4.53 1.11", "C 2.81 4.15 3.56", "C 0.80 4.68 2.24", "N 0.10 4.92 0.97", "C -1.01 5.86 1.19", "C -0.44 3.68 0.40", "H 4.05 4.10 1.17", "H 2.65 4.32 0.11", "H 3.13 5.62 1.22", "H 2.16 3.75 4.35", "H 3.01 5.20 3.76", "H 3.75 3.61 3.59", "H 0.14 4.13 2.93", "H 0.98 5.67 2.68", "H -1.73 5.47 1.91", "H -0.61 6.81 1.55", "H -1.52 6.04 0.24", "H -0.98 3.91 -0.52", "H -1.12 3.18 1.10", "H 0.37 2.99 0.17"], "nearest_atoms_of_the_slab": ["H 0.00 0.00 0.00", "H 0.88 5.74 -0.24", "H 4.45 5.74 -0.54", "H -0.63 -2.43 -0.94", "O -0.45 -3.37 -1.06", "O -0.73 0.09 -0.71", "O 3.25 -3.02 -0.64", "O 0.90 1.77 -2.06", "O -2.85 4.95 -2.07", "O 1.20 6.28 -1.05", "O 5.14 3.12 -1.11", "O 1.96 4.17 -2.52", "O 4.97 6.55 -0.63", "O -0.37 5.14 -2.93", "O 4.63 -1.29 -2.06", "H 6.05 3.27 -0.83", "H 3.18 -3.98 -0.64", "O -1.74 7.32 -2.55", "O -1.70 1.66 -2.53", "Si -1.85 5.78 -3.04", "Si 1.13 5.57 -2.49", "Si -0.39 0.79 -2.12", "Si 3.39 -2.33 -2.11", "Si 1.90 2.64 -3.01", "Si -4.13 3.97 -2.15", "O -4.47 3.26 -0.72", "H -4.21 2.34 -0.64", "O 3.39 2.06 -2.83"]}}, "orbital_levels_from_the_vacuum_eV": {"about": "A thin slab's edges differ from a thick crystal's, and may be those of either face. An empty level within 1.2 eV of the vacuum is left out.", "r²SCAN+rVV10": {"clean_slab_over_the_whole_zone": {"highest_filled": -8.31, "lowest_empty": -1.59}, "free_adsorbate": {"highest_filled": -4.6}, "with_the_adsorbate_on_the_mesh": {"highest_filled": -5.1, "shares_of_those_on_the_adsorbate": [0.93]}}, "HSE06": {"clean_slab_over_the_whole_zone": {"highest_filled": -9.17, "lowest_empty": -1.4}, "free_adsorbate": {"highest_filled": -5.08}, "with_the_adsorbate_on_the_mesh": {"highest_filled": -5.58, "shares_of_those_on_the_adsorbate": [0.93]}}}, "notes_on_the_results": {"doubts": ["It counts as whole, but has 1 Sn–N bond stretched by over 18%, and so has gone part of the way to a reaction."]}, "runs_below": "They are those on the slab with its adsorbate, and any that ran out of memory. The references' had like inputs, and are left out with their warnings. The first steps were stopped after six on purpose, which the DFT code can call a failure.", "run_times": ["relaxations with a learned potential, and not DFT (157 atoms): 59 s on one shared H100.", "search for poses with the learned potential PET-MAD-S 1.6.0 and D3 (157 atoms): 2,996 s on 16 vCPUs (AMD EPYC).", "r²SCAN+rVV10 first steps from several poses in the DFT code, 3 runs (157 atoms): 292 to 454 s each on 8 vCPUs (AMD EPYC).", "r²SCAN+rVV10 relaxation, 4 runs (157 atoms): 268 to 321 s each on 8 vCPUs (AMD EPYC).", "run in the DFT code that needed more memory, 2 runs: 144 to 147 s each on 8 vCPUs (AMD EPYC).", "r²SCAN+rVV10 single point, 2 runs (157 atoms): 106 to 120 s each on 16 vCPUs (AMD EPYC).", "rev-vdW-DF2 and RPBE single points (157 atoms): 80 s on 8 vCPUs (AMD EPYC).", "HSE06 single point (157 atoms): 15 s on one H200.", "ωB97M-V single point (157 atoms): 25 s on one H200."]}